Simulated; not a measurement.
{"formula": "C12H14CaN2O8", "space_group": "C2/m", "property": "effective masses", "method": {"name": "r²SCAN+rVV10 without spin–orbit coupling or phonons, as the bare bands' conductivity masses, averaged over each edge's carriers at 300 K", "program": "The DFT code and BoltzTraP2 26.3.1"}, "notes": ["The layers lie in the ab plane.", "A carrier's mass is the harmonic mean over directions.", "The distance to the next band is the least at one k-point, among the states within 0.1 eV of the edge.", "A density-of-states mass gives the effective density of states at 300 K, and can lie under the conductivity mass where a band isn't parabolic.", "Values are capped at 50 mₑ. A heavier mass is only rough, and the interpolation's noise can make it far too light.", "Coordinates of k are in the reciprocal axes of the conventional cell.", "The remaining notes are on the crystal's structure and ground state.", "The gap in r²SCAN+rVV10 is typically 20 to 30% too narrow, by our tests."], "caution": "Some of these results are doubtful; see the notes after them.", "values": {"electron_mass_mₑ": 15, "electron_masses_by_direction_mₑ": {"along a": 5.1, "normal to the ab plane": "over 50", "along b": "over 50"}, "electron_mass_within_layers_mₑ": 10, "electron_density_of_states_mass_mₑ": 9.5, "effective_density_of_conduction_states_at_300_K_per_cm3": 7.4e+20, "conduction_bottom_at": "zone-boundary point k = (0.5, 0.5, −0.5)", "distance_to_the_next_conduction_band_eV": 0.11, "hole_mass_mₑ": 1.9, "hole_masses_by_direction_mₑ": {"at 4° from a": 1.1, "along b": 1.7, "at 4° from the normal to the ab plane": 10}, "hole_mass_within_layers_mₑ": 1.4, "hole_density_of_states_mass_mₑ": 2.1, "effective_density_of_valence_states_at_300_K_per_cm3": 7.5e+19, "valence_top_at": "zone-boundary point k = (0, 1, 0)", "distance_to_the_next_valence_band_eV": 0.27}, "structure": {"cell": {"a": 6.513, "b": 25.688, "c": 8.645, "beta": 105.22}, "sites": [["Ca", "4g", 0, 0.2043, 0], ["C", "4i", 0.1556, 0, 0.2659], ["C", "4i", 0.289, 0, 0.5977], ["C", "8j", 0.172, 0.312, 0.3678], ["C", "8j", 0.1885, 0.047, 0.3481], ["C", "8j", 0.187, 0.2017, 0.7421], ["C", "8j", 0.1926, 0.4051, 0.3851], ["C", "8j", 0.244, 0.4529, 0.4844], ["O", "8j", 0.0193, 0.1763, 0.7334], ["O", "8j", 0.1085, 0.4081, 0.238], ["O", "8j", 0.2533, 0.1332, 0.0335], ["O", "8j", 0.2522, 0.2619, 0.1586], ["N", "8j", 0.231, 0.3589, 0.4588], ["H", "4i", 0.107, 0, 0.1361], ["H", "4i", 0.3443, 0, 0.727], ["H", "8j", 0.0084, 0.3142, 0.2932], ["H", "8j", 0.1223, 0.3792, 0.885], ["H", "8j", 0.1634, 0.0829, 0.2798], ["H", "8j", 0.1769, 0.2799, 0.4512], ["H", "8j", 0.1664, 0.1449, 0.4299], ["H", "8j", 0.231, 0.3821, 0.0655]], "relaxed_in": "r²SCAN+rVV10", "starting_structure": "a measured one from the Crystallography Open Database"}, "ground_state": {"method": "r²SCAN+rVV10", "program": "dft", "energy_above_hull_meV_per_atom": 130, "magnetic_order": "none"}, "notes_on_the_results": {"notes": ["Electrons, whose edge lies at the zone-boundary point k = (0.5, 0.5, −0.5): 5.11 mₑ along a, 210 normal to the ab plane and 250 along b, with a harmonic mean of 14.7. Within the layers the mass runs from 5.11 mₑ along a to 250 along b, with a harmonic mean of 10.0, or 9.27 with the heavier counted as 50. Their density-of-states mass, with all bands and valleys, is 9.55 mₑ. At the edge's own wavevector, the next band lies 0.43 eV higher. Among the states within 0.1 eV of the edge, that vertical distance falls to about 0.11 eV."], "on_the_method": {"known_error": "We have no test on bands as narrow as its electrons', whose masses depend strongly on the functional, and whose real carriers often hop as small polarons, while in our tests the holes' masses of nine semiconductors were 13% off HSE06's."}}, "run_times": {"this_property": ["r²SCAN+rVV10 single point with band energies, 6 runs (74 atoms, 15 k-points): from 11 s (bands at 1 k-point) to 2.0 min (bands at 320 k-points) on 16 vCPUs (AMD EPYC), summing to 6.8 min.", "BoltzTraP2, band interpolation and Boltzmann transport (74 atoms, 6 bands, 357 irreducible k-points): 4 s on 4 vCPUs (AMD EPYC).", "Together these used 1.8 vCPU-hours."]}}